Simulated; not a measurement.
{"defect": "Mo in place of Si", "place": "2.4 Å from the electrode's outer plane at interface 1", "stack": "amorphous SiO₂ between Mo(110) electrodes with 1.8 more O per nm²", "series": ["Mo in place of the oxide's cation, in a stack of amorphous SiO₂ between Mo(110) electrodes with 1.8 more O per nm², by its depth", "Impurities in place of the oxide's cation at interface 1, in a stack of amorphous SiO₂ between Mo(110) electrodes with 1.8 more O per nm², by the element", "Mo in place of the oxide's cation at the interface, for amorphous SiO₂ between electrodes, by the electrode"], "model": "The clean cell has 210 atoms and an area of 112 Å², with sides of 10.3 and 10.9 Å. It repeats the electrode and the oxide with no vacuum, so it's a shorted capacitor with two interfaces, whose outer planes of metal are 19.5 Å apart. The electrode is 5 atomic planes of bcc Mo(110). It has r²SCAN's lattice. The oxide has 2 O atoms beyond its formula for each interface. The learned potential PET-MAD melted the oxide and cooled it over 19 ps to its bulk's density, with springs that kept the electrode whole, the silica fully bonded and the layers from mixing. r²SCAN took the lowest of 2 such stacks, tried 14 local disturbances on it (none of the last round lowered it by over 0.06 eV), and relaxed its atoms and period. It is one model, and a real interface has many structures. A barrier comes from a straight line through the oxide's inner potentials, extended towards the metal, though in a glass they can bend. ", "method": "Plane-wave PAW DFT, with waves that fade out about a cutoff of 510 eV and end at 561, a shifted 2×2×1 k-mesh and 0.2 eV of Gaussian smearing, extrapolated to none. The meta-GGA r²SCAN relaxed all the atoms. The screened hybrid HSE06, the meta-GGA LAK and the GGA PBEsol are single points on its structures. Each functional's last run had a search for lower electronic states, and a free spin unless a note says otherwise. A hybrid gives the oxide the widest gap of these, and is the least suited to the metal. The learned potential PET-MAD relaxed 11 starts at this site. r²SCAN relaxed 3 of the resulting forms. Before r²SCAN's lowest form was chosen, another learned potential relaxed 64 distortions of the best so far, and r²SCAN relaxed 3 of the new forms that it gave. The lattice is the clean stack's. Every formation energy includes r²SCAN's step to a 4×4×1 mesh, which is −0.05 eV. The oxide's band edges are its bulk's in the same functional, lined up by the potential at its inner atoms. A glass's lie in the tails of its bands. The cell is neutral, so any charge on the defect comes from the electrodes, whose Fermi level sets it. Every value is for this cell's 8.9 × 10¹³ defects per cm², with no correction to a lone defect. Inside the oxide that density favours smaller charges, lowers a positive defect's levels and raises a negative one's. No value has vibrations or temperature.", "known_errors": "Against 10 measured barriers for electrons, in stacks with stoichiometric interfaces, HSE06 was 1.34 eV off on average (42% of their size), mostly too low. That failed our check, as it did no better between like cases than predicting no change. Against 8 measured barriers for electrons, in stacks with oxidised interfaces, HSE06 was 0.80 eV off on average (25% of their size), mostly too low. That failed our check, as it did no better between like cases than predicting no change. A defect's shift of the barrier had the measured sign in 9 of 9 cases in HSE06, as a median over sites, though 7 of those medians were under 0.1 eV. No formation energy or size of a shift was checked. Where this model's barriers differ from a real gate's, a defect inside the oxide can take another charge there, and its energy differs by about its charge times that. In r²SCAN, doubling the cell's area (at one k-point) lowered the formation energies of charged defects inside the oxide by 0.07 to 0.21 eV in HfO₂ (four cases, averaging 3.5% of their mean size) and by 0.4 to 0.5 eV in SiO₂ (three, 23%). It moved two in amorphous Al₂O₃ by −0.1 and +0.7 eV, the second of which had rebuilt the small cell's glass, and two at an interface by up to 0.06 eV. A harder search, from other random starts, agreed within 0.02 eV in 22 of 23 sampled cases, and lowered one O vacancy in a glass by 1.4 eV (23%). Both used only PET-MAD. Further starts from another learned potential lowered 5 of 50 cases by over 0.1 eV, by a median of 0.4 eV (19%) and up to 4.8, and the method says whether this case had those. No search annealed, so a lower form can still be missed, above all in a glass.", "notes": ["In r²SCAN O193 has left its site, 1.7 Å from the electrode's outer plane at interface 1, for a place 2.0 Å away and 1.2 Å from the electrode's outer plane at interface 1. So the values are of the defect together with that rearrangement.", "In r²SCAN the bonding also changed over 5 Å from the defect (Mo7–O154 and Mo11–O122), which is particular to this model, and the bands' shifts include that dipole."], "conventions": "A formation energy exchanges atoms with bcc Mo and Si. A solid element has its r²SCAN structure and no spin, and a hybrid's energy for a metal is a doubtful zero. Edges and peaks count from the Fermi level, and the near atoms' places from the defect, with z rising through the oxide from interface 1 to 2. The barrier runs from the Fermi level to the oxide's conduction edge. The bands' shift fades towards a far electrode because the two are shorted. The barrier's shift follows that of the bands back to the nearer interface, and a positive one raises the electrode's effective work function. A peak is one in the density of Kohn–Sham states on the oxide's atoms near the defect, between −5 and +2.8 eV, and isn't a charge transition level. An orbital of both spins that lay wholly on those atoms would count as two states.", "the_site_in_the_clean_stack_in_r²SCAN": [{"atom": "Si175", "bonds_angstrom": ["O 1.63", "O 1.63", "O 1.66", "O 1.68"], "bader_charge": 3.31}], "formation_energy_eV": {"HSE06": 2.42, "LAK": 1.8, "r²SCAN": 2.22, "PBEsol": 2.11}, "electron_barrier_of_the_clean_interface_eV": {"HSE06": 3.04, "LAK": 2.46, "r²SCAN": 2.7, "PBEsol": 2.35}, "shift_of_that_barrier_eV": {"HSE06": 0.31, "LAK": 0.32, "r²SCAN": 0.28, "PBEsol": 0.23}, "agreement_of_the_functionals": {"formation_energy": "the same sign in all, with a spread of 0.62 eV, or 29% of its mean size", "shift_of_the_barrier": "the same sign in all, with a spread of 0.09 eV, or 32% of its mean size"}, "relaxed_structure": {"r²SCAN": {"bonds_angstrom": {"Mo211": {"O190": 1.92, "O106": 2.03, "O191": 2.09, "Mo72": 2.59, "Mo75": 2.89}}, "new_bonds_between_host_atoms_angstrom": {"Mo7–O154": 2.26, "Mo11–O122": 2.52, "Mo76–O193": 2.0, "Mo79–O191": 2.34, "Mo80–O193": 2.0}, "broken_bonds_angstrom": {"Mo72–O193": 3.24}, "largest_move_of_a_host_atom_angstrom": {"within 5 Å": 1.95, "beyond": 0.59}, "near_atoms_angstrom": {"Mo211": [0.0, 0.0, 0.0], "O190": [-1.35, 1.04, 0.89], "O106": [0.25, -0.97, 1.77], "O191": [1.93, -0.79, 0.07], "Mo72": [-1.28, -0.54, -2.18], "Si161": [-2.41, 1.05, -0.35], "Si150": [1.77, -1.47, 1.62], "Mo79": [1.39, -1.27, -2.16], "Mo75": [1.15, 1.38, -2.26], "O193": [0.63, -2.95, -1.19], "Mo68": [-1.39, 2.04, -2.51], "O207": [2.84, 1.9, -0.98], "O158": [1.95, 2.69, 1.41], "O183": [-2.57, 2.64, -0.85], "O152": [1.98, -3.08, 1.4], "Si92": [3.25, 2.13, 0.62], "O182": [0.5, 3.92, -0.41]}}}, "other_minima_without_the_electronic_search": {"r²SCAN": [{"eV_higher": 0.09, "bonded_to": "three O and two Mo"}, {"eV_higher": 0.17, "bonded_to": "four O and one Mo"}, {"eV_higher": 0.32, "bonded_to": "four O and one Mo"}]}, "electrons": {"HSE06": {"oxide_edges_nearest_the_defect_in_the_clean_stack_eV": {"valence": -4.44, "conduction": 3.03}, "those_edges_as_the_layer_of_defects_shifts_them_eV": {"valence": -4.31, "conduction": 3.16}, "peaks_that_it_adds_in_that_gap": [{"eV": -3.92, "state": "filled", "states_on_the_near_atoms": 2.3, "mostly_on": ["O106", "O191", "Mo211"]}, {"eV": -1.7, "state": "filled", "states_on_the_near_atoms": 1.3, "mostly_on": ["Mo211", "O106"]}, {"eV": 1.71, "state": "empty", "states_on_the_near_atoms": 1.4, "mostly_on": ["Mo211"]}], "bader_electrons_gained_by_the_electrode": -0.78, "bader_charges": {"Mo211": 1.3, "O190": -1.38, "O106": -1.42, "O191": -1.44, "Mo72": 0.14, "Mo75": 0.24}, "their_changes_from_the_clean_stack": {"O190": 0.29, "O106": 0.23, "O191": 0.22, "Mo72": -0.18, "Mo75": 0.02}, "spin_on_the_near_atoms_muB": 0.41, "shift_of_the_oxide's_bands_eV_by_distance_from_that_interface": {"4 Å": 0.12, "7 Å": 0.2, "10 Å": 0.13, "13 Å": 0.05, "16 Å": 0.03}}, "LAK": {"oxide_edges_nearest_the_defect_in_the_clean_stack_eV": {"valence": -3.77, "conduction": 2.45}, "those_edges_as_the_layer_of_defects_shifts_them_eV": {"valence": -3.64, "conduction": 2.58}, "peaks_that_it_adds_in_that_gap": [{"eV": -3.26, "state": "filled", "states_on_the_near_atoms": 1.5, "mostly_on": ["O106", "Mo211", "O190"]}, {"eV": -1.13, "state": "filled", "states_on_the_near_atoms": 1.4, "mostly_on": ["Mo211", "O106"]}, {"eV": 1.9, "state": "empty", "states_on_the_near_atoms": 1.3, "mostly_on": ["Mo211"]}], "bader_electrons_gained_by_the_electrode": -0.79, "bader_charges": {"Mo211": 1.31, "O190": -1.4, "O106": -1.44, "O191": -1.45, "Mo72": 0.2, "Mo75": 0.22}, "their_changes_from_the_clean_stack": {"O190": 0.29, "O106": 0.24, "O191": 0.23, "Mo72": -0.17, "Mo75": 0.02}, "spin_on_the_near_atoms_muB": 0.47, "shift_of_the_oxide's_bands_eV_by_distance_from_that_interface": {"4 Å": 0.12, "7 Å": 0.21, "10 Å": 0.14, "13 Å": 0.06, "16 Å": 0.04}}, "r²SCAN": {"oxide_edges_nearest_the_defect_in_the_clean_stack_eV": {"valence": -3.66, "conduction": 2.7}, "those_edges_as_the_layer_of_defects_shifts_them_eV": {"valence": -3.56, "conduction": 2.8}, "peaks_that_it_adds_in_that_gap": [{"eV": -3.22, "state": "filled", "states_on_the_near_atoms": 1.5, "mostly_on": ["O106", "Mo211", "O190"]}, {"eV": -1.01, "state": "filled", "states_on_the_near_atoms": 1.4, "mostly_on": ["Mo211"]}, {"eV": 0.81, "state": "empty", "states_on_the_near_atoms": 1.4, "mostly_on": ["Mo211"]}], "bader_electrons_gained_by_the_electrode": -0.78, "bader_charges": {"Mo211": 1.28, "O190": -1.37, "O106": -1.41, "O191": -1.43, "Mo72": 0.15, "Mo75": 0.23}, "their_changes_from_the_clean_stack": {"O190": 0.3, "O106": 0.24, "O191": 0.24, "Mo72": -0.18, "Mo75": 0.03}, "spin_on_the_near_atoms_muB": 0.3, "shift_of_the_oxide's_bands_eV_by_distance_from_that_interface": {"4 Å": 0.1, "7 Å": 0.19, "10 Å": 0.12, "13 Å": 0.05, "16 Å": 0.03}}, "PBEsol": {"oxide_edges_nearest_the_defect_in_the_clean_stack_eV": {"valence": -3.29, "conduction": 2.34}, "those_edges_as_the_layer_of_defects_shifts_them_eV": {"valence": -3.2, "conduction": 2.43}, "peaks_that_it_adds_in_that_gap": [{"eV": -2.88, "state": "filled", "states_on_the_near_atoms": 0.9, "mostly_on": ["Mo211", "O106", "O190", "O193"]}, {"eV": -0.9, "state": "filled", "states_on_the_near_atoms": 1.5, "mostly_on": ["Mo211"]}, {"eV": 0.7, "state": "empty", "states_on_the_near_atoms": 1.6, "mostly_on": ["Mo211", "O190"]}], "bader_electrons_gained_by_the_electrode": -0.72, "bader_charges": {"Mo211": 1.21, "O190": -1.32, "O106": -1.35, "O191": -1.37, "Mo72": 0.12, "Mo75": 0.23}, "their_changes_from_the_clean_stack": {"O190": 0.31, "O106": 0.25, "O191": 0.25, "Mo72": -0.19, "Mo75": 0.02}, "spin_on_the_near_atoms_muB": 0.0, "shift_of_the_oxide's_bands_eV_by_distance_from_that_interface": {"4 Å": 0.08, "7 Å": 0.16, "10 Å": 0.09, "13 Å": 0.03, "16 Å": 0.02}}}, "run_times": ["search of the defect's forms with the learned potential PET-MAD (210 atoms): 263 s on 16 vCPUs (AMD EPYC).", "relaxation with r²SCAN, 8 runs (210 atoms): 91 to 524 s each on 16 vCPUs (AMD EPYC, Intel Xeon).", "single point with r²SCAN, 3 runs (210 atoms): 262 to 1,237 s each on 16 vCPUs (AMD EPYC).", "relaxations with a learned potential, and not DFT (210 atoms): 13 s on one shared H100.", "single point with r²SCAN (210 atoms): 606 s on 32 vCPUs (Intel Xeon).", "single point with HSE06, 2 runs (210 atoms): 191 to 200 s each on one H200.", "single point with LAK, 2 runs (210 atoms): 1,260 to 1,426 s each on 16 vCPUs (AMD EPYC).", "single point with PBEsol, 2 runs (210 atoms): 340 to 494 s each on 16 vCPUs (AMD EPYC, Intel Xeon)."]}